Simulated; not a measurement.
{"formula": "Hf3Zr3AuSb2", "space_group": "P-62m", "property": "orbital make-up of the electronic states", "method": {"name": "r²SCAN, with Löwdin's projections of the states", "program": "our DFT code", "known_error": "In our tests on 61 crystals, our DFT code and VASP agreed within 0.05 eV on a centre and 1 point on a share nine times in ten, but another choice of orbitals often changes a share by 10 to 60% of itself, and typically moves a centre by 0.1 eV, or by 0.3 for an early metal's d and 0.7 for a metal's p."}, "notes": ["Our DFT code projects the states on free atoms' orbitals, made orthogonal by Löwdin's method, and our own script averages over energy, so counts and shares are approximate.", "A shell's centre is the mean energy of the middle 80% of its filled states, over all its element's atoms, and its marks are the means around their 10% and 90% points. Its count includes its share of the bonds, so a formally empty shell has one too.", "Energies are from the Fermi level, and states are counted down to −12 eV, or −17 for Hf 5d, Zr 4d, Sb 5s and Sb 5p. A shell may have gaps between its marks, so its centre is a mean and needn't be a level. Weight in a distant band can pull a mark far out, and the centre too.", "Densities of states are of both spins, and are converged to about 5%, except beside narrow peaks and in dips. Those at the Fermi level are averaged over about 0.1 eV, so beside a steep edge they take in its tail.", "The rest of the states lies in shells that aren't named, such as most elements' outer s, or in no orbital, as between the atoms. Most metals' empty p shells aren't projected on, so their neighbours' counts and shares take in part of that weight.", "These states are calculated without spin–orbit coupling, which would split Au 5d, Hf 5d and Sb 5p."], "values": {"filled_shells": {"Hf 5d": {"electrons_per_atom": 3.1, "centre_eV": -1.93, "lower_mark_eV": -5.8, "upper_mark_eV": -0.4}, "Zr 4d": {"electrons_per_atom": 3.2, "centre_eV": -1.7, "lower_mark_eV": -5.2, "upper_mark_eV": -0.4}, "Au 5d": {"electrons_per_atom": 9.3, "centre_eV": -6.01, "lower_mark_eV": -6.3, "upper_mark_eV": -5.3}, "Sb 5s": {"electrons_per_atom": 1.4, "centre_eV": -10.37, "lower_mark_eV": -11.0, "upper_mark_eV": -8.1}, "Sb 5p": {"electrons_per_atom": 3.6, "centre_eV": -3.75, "lower_mark_eV": -5.2, "upper_mark_eV": -1.8}}, "states_at_the_fermi_level_per_eV_per_atom": 0.55, "mean_states_per_eV_per_atom_in_ranges_from_the_fermi_level": {"−1.5 to 0 eV": 0.94, "−0.3 to 0 eV": 0.65, "0 to 0.3 eV": 0.47, "0 to 1.5 eV": 0.67}, "shares_at_the_fermi_level_percent": {"Zr 4d": 45, "Hf 5d": 43, "Au 5d": 2, "Sb 5p": 2, "the rest": 7}, "states_at_the_fermi_level_per_eV_per_atom_of_its_element": {"Hf 5d": 0.7, "Zr 4d": 0.74, "Au 5d": 0.11, "Sb 5s": 0.006, "Sb 5p": 0.056}}, "structure": {"cell": {"a": 7.747, "c": 3.784}, "sites": [["Hf", "3f", 0.2517, 0, 0], ["Zr", "3g", 0.5934, 0, 0.5], ["Au", "1b", 0, 0, 0.5], ["Sb", "2c", "1/3", "2/3", 0]], "relaxed_in": "r²SCAN", "starting_structure": "a calculated one from the Open Quantum Materials Database"}, "ground_state": {"method": "r²SCAN", "program": "our DFT code", "energy_above_hull_meV_per_atom": 0, "magnetic_order": "none"}, "notes_on_the_results": {"notes": ["Within 1.5 eV of the Fermi level the density of states, per eV and atom and averaged over about 0.1 eV, is highest (1.49) at −0.70 eV. It stays above half of that from −1.23 to −0.43 eV. Within 1.5 eV of the Fermi level it is lowest (0.41) at +0.50 eV."]}, "run_times": {"this_property": ["Our DFT code, r²SCAN single point with density of states (9 atoms, 324 k-points, 1,700-point k-mesh for the density of states): 26 s on 16 vCPUs (AMD EPYC)."]}}